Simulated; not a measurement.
{"formula": "Ba3GeS5", "space_group": "Pnma", "property": "relaxed structure and ground state", "method": {"name": "optB86b-vdW", "program": "VASP 6.6.1", "in_general": "The crystal is relaxed with density functional theory in VASP, a plane-wave PAW code, using optB86b-vdW, a nonlocal van der Waals functional, with spin. DFT starts from a learned potential's guess (PET-MAD or PET-OMat) where that lies near the starting structure, and from the starting structure too where the guess goes far. A few collinear magnetic orders are tried wherever a moment survives, and the relaxation keeps the starting symmetry unless such an order lowers it. All this is at 0 K, for perfectly ordered crystals, without zero-point energy, spin–orbit coupling or a Hubbard U. VASP gives the energies, forces and stresses, and our own optimiser moves the atoms and the cell, with the stress corrected for the finite cutoff."}, "structure": {"cell": {"a": 11.947, "b": 9.558, "c": 8.578}, "sites": [["Ba", "4c", 0.0195, 0.25, 0.1123], ["Ba", "8d", 0.1822, 0.0174, 0.5763], ["Ge", "4c", 0.4004, 0.25, 0.8057], ["S", "4c", 0.2161, 0.25, 0.8486], ["S", "4c", 0.2651, 0.25, 0.3177], ["S", "4c", 0.5007, 0.25, 0.0216], ["S", "8d", 0.0551, 0.5579, 0.179]], "relaxed_in": "optB86b-vdW", "starting_structure": "a measured one from the Crystallography Open Database", "before_relaxation": {"space_group": "Pnma", "cell": {"a": 12.053, "b": 9.55, "c": 8.598}, "sites": [["Ba", "4c", 0.0215, 0.25, 0.1114], ["Ba", "8d", 0.1808, 0.0182, 0.5771], ["Ge", "4c", 0.4008, 0.25, 0.805], ["S", "4c", 0.2196, 0.25, 0.851], ["S", "4c", 0.2664, 0.25, 0.3186], ["S", "4c", 0.4972, 0.25, 0.0214], ["S", "8d", 0.0571, 0.5592, 0.1806]]}}, "values": {"volume_Å3_per_atom": 27.21, "density_g_per_cm3": 4.37, "formation_energy_eV_per_atom": -1.739, "band_gap_eV": 2.02, "least_direct_gap_eV": 2.11, "magnetic_order": "none"}, "measured": ["Measured at an unlisted temperature: a = 12.053 Å, b = 9.550 Å and c = 8.598 Å (Pan et al., Journal of Solid State Chemistry, 2014; COD 1562237). The relaxed volume is 1.0% smaller. In the measured cell, the relaxed fractional coordinates put every atom within 0.05 Å of its measured place."], "notes_on_the_results": {"notes": ["Relaxed Ba₃GeS₅: space group Pnma, 36 atoms in the primitive cell, 27.21 Å³ per atom, 4.37 g/cm³", "Neighbours: Ba1 has 8 S at 3.03 to 3.42 Å [BaS₈ triangular dodecahedron]. Ba2 has 9 S at 3.22 to 3.80 Å and 1 Ge at 3.59 Å. Ge has 4 S (2 at 2.20, 1 at 2.21 and 1 at 2.23 Å) [GeS₄ tetrahedron, angles 106 to 113°]. S1, S3 and S4 have 1 Ge at 2.20 to 2.23 Å and 5 Ba at 3.03 to 3.80 Å. S2 has 6 Ba at 3.10 to 3.42 Å.", "Formation energy: −1.739 eV per atom, from bcc Ba (space group Im-3m), Ge (space group Fd-3m) and orthorhombic S₈ (space group Fddd).", "Magnetism: no moments survive from a start with parallel spins.", "Band gap (optB86b-vdW): 2.02 eV, indirect, from Γ to a point near k = (0, 0, 0.42). The least direct gap is 2.11 eV, at a point near k = (0, 0, 0.25). Here k is in the reciprocal axes of the conventional cell."]}, "run_times": {"this_calculation": ["The learned potential PET-MAD, first guess at the structure, which DFT may not use (36 atoms): 13 s on 4 vCPUs (AMD EPYC).", "VASP, optB86b-vdW single point, 2 runs (36 atoms): 2.9 min (8 k-points, spin-polarised, light settings) and 4.9 min (24 k-points) on 32 vCPUs (AMD EPYC).", "The learned potential PET-OMat, finite-difference Hessian to precondition DFT's relaxation (36 atoms): 11 s on 4 vCPUs (AMD EPYC).", "VASP, optB86b-vdW relaxation (36 atoms, 8 k-points, 4 steps): 8.3 min on 32 vCPUs (AMD EPYC).", "VASP, optB86b-vdW single point with band energies (36 atoms, 12 k-points, bands at 70 k-points): 24 min on 32 vCPUs (AMD EPYC).", "Together these used 21 vCPU-hours."]}}